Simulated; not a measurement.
{"formula": "Zr2FeNiSb2", "space_group": "R3m", "property": "spin–orbit splittings at the band edges", "method": {"name": "r²SCAN with spin–orbit coupling", "program": "dft", "known_error": "In our tests on 11 semiconductors with no atom heavier than tellurium, r²SCAN's split-off energies were typically 5% under the measured ones (in Carrier and Wei, arXiv:cond-mat/0403409), while its gaps are usually too narrow, and its spin splittings have had only one test against measurement (Sakano et al., arXiv:1205.3005)."}, "notes": ["The bands, and so the gap, were made self-consistent with spin–orbit coupling, with no atom moved.", "Coordinates of k are in the reciprocal axes of the conventional cell."], "caution": "The crystal's structure or ground state is in some doubt; see the notes after the results.", "structure": {"cell": {"a": 4.32, "c": 20.992}, "sites": [["Zr", "3a", 0, 0, 0], ["Zr", "3a", 0, 0, 0.4947], ["Fe", "3a", 0, 0, 0.1198], ["Ni", "3a", 0, 0, 0.6233], ["Sb", "3a", 0, 0, 0.2454], ["Sb", "3a", 0, 0, 0.7497]], "relaxed_in": "r²SCAN", "starting_structure": "a calculated one, made by putting other elements into a structure from the Materials Project or the Crystallography Open Database and relaxing it with the learned potential PET-OMat"}, "values": {"r²SCAN_gap_without_the_coupling_eV": 1.01, "r²SCAN_gap_with_the_coupling_eV": 1.0, "valence_top_at": "zone-boundary point k = (0, 0.5, 1)", "conduction_bottom_at": "near k = (0.31, 0, 1.43)", "valence_spin_splitting_meV": 0, "valence_spin_splitting_coefficient_α_eV_Å": 0.09, "conduction_spin_splitting_meV": 6}, "ground_state": {"method": "r²SCAN", "program": "dft", "energy_above_hull_meV_per_atom": 0, "magnetic_order": "none"}, "notes_on_the_results": {"notes": ["Without the coupling, neither edge is a threefold level that lies clear of the other bands, so no split-off energy is given.", "Spins at the valence edge: the band's two branches lie within 1 meV of each other. Near the zone-boundary point k = (0, 0.5, 1) they part by 2αk, with a linear coefficient α of 0.09 eV Å along [1 0 0] and next to nothing across it. The spins keep mostly to one axis, roughly along [1 3 −1]. Their component along it makes up 100% of their squared length, with each direction of k weighted by its splitting squared. By the same measure, Rashba's pattern makes up 53%. The points that are equivalent to it, or nearly, have other axes, and over them all the share is 74%.", "Spins at the conduction edge: the band's two branches lie 6.3 meV apart. The edge is a valley away from the k-points at which time reversal makes them meet, so it has no linear coefficient. Of such points the band comes nearest to the edge at the zone-boundary point k = (0.5, 0, 0.5), 147 meV higher, near which its branches part by 2αk, with α of 0.20 eV Å roughly along [3 1 −2], 0.09 along [0 1 0], and next to nothing at right angles to both.", "The remaining notes are on the crystal's structure and ground state.", "Without spin–orbit coupling, a narrow gap in r²SCAN of a compound of Sb, Te, Hg or Tl can be too wide as well as too narrow."]}, "run_times": {"this_property": ["r²SCAN+SOC single point with band energies (6 atoms, 108 k-points, with a search for the band edges over many further k-points): 12 s on 16 vCPUs (AMD EPYC)."]}}